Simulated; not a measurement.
{"formula": "Zr4Fe4Si7", "space_group": "I4/mmm", "property": "magnetocrystalline anisotropy and orbital moments", "method": {"name": "r²SCAN with spin–orbit coupling, in the projected form, by second variation, summed by tetrahedra, without the spins' canting", "program": "dft", "known_error": "On 20 ferromagnetic metals in our tests, given their measured structures and orders, it had the measured easy direction for 16 and the anisotropy constant within a factor of two for 10, but another order can reverse its sign. r²SCAN has no unique form for spins that can tilt. On 60 random magnets with small cells, in the DFT code but with smearing, older PAW data and coarser k-meshes, the spin–orbit part in its multicollinear form, which we trust less, differed from the projected form's by a median of 21%, and had the other sign for 6."}, "notes": ["The anisotropy is for 0 K, and includes the dipolar energy. We haven't tested the orbital moments against measurements.", "The remaining notes are on the crystal's structure and ground state.", "r²SCAN can give a metal moments that are too large, or that the real one lacks, and can choose the wrong order."], "structure": {"cell": {"a": 13.122, "c": 4.996}, "sites": [["Zr", "8h", 0.3632, 0.3632, 0], ["Zr", "8i", 0.1973, 0, 0], ["Fe", "16k", 0.1478, 0.6478, 0.25], ["Si", "4e", 0, 0, 0.2489], ["Si", "8h", 0.2103, 0.2103, 0], ["Si", "8i", 0.4098, 0, 0], ["Si", "8j", 0.201, 0.5, 0]], "relaxed_in": "r²SCAN", "starting_structure": "a measured one from the Crystallography Open Database"}, "values": {"anisotropy_constant_MJ_per_m3": -0.26, "anisotropy_energy_meV_per_magnetic_atom": -0.089, "easy_plane_at_right_angles_to": "c", "direction_is_clear_of_the_k_point_error": true, "orbital_moments_μB": {"spins along c": {"Fe": 0.043}, "spins along a": {"Fe": 0.051}}}, "ground_state": {"method": "r²SCAN", "program": "dft", "energy_above_hull_meV_per_atom": 0, "magnetic_order": "antiferromagnetic"}, "notes_on_the_results": {"notes": ["In the calculated order, spins are parallel out to 2.50 Å, and opposed in all of the Fe–Fe pairs at 3.79 Å and in all at 3.88 Å. The real crystal's pattern can be another.", "Spin–orbit coupling is added to the collinear state by second variation. In r²SCAN the spin moments within atomic spheres are Fe ±1.73 μB.", "The spins lie in the plane at right angles to c. Along c they cost 0.089 meV per magnetic atom more, so K = −0.264 MJ/m³, to within about 0.028 from the k-points and how they are summed.", "In meV per magnetic atom, the energy along a less that along c is made of −0.104 from spin–orbit coupling in second variation with smearing, −0.019 from removing the smearing and +0.034 from the dipolar fields between the atoms (without a sample's shape). Half the change in each element's spin–orbit energy is Zr +0.046, Fe −0.152, Si +0.002. That splits what two elements cause together equally between them, and would add up to the first part if second order were exact.", "Orbital moments are means over a site's atoms, projected on orthogonalised (Löwdin) atomic orbitals, in second variation, and positive where parallel to the atom's spin.", "The dipolar part is summed over the spin density of the run without spin–orbit coupling. It leaves out each atom's field on itself, taking an atom to be all the points that lie nearest to it.", "In its projected form, r²SCAN sees the spin density only along the direction that is being tested, so a tilt of the spins away from that direction has no exchange field. Symmetry lets the spins cant when they lie along some of these directions. The projected form leaves out the energy of that canting, which can exceed the whole anisotropy, and reverse its sign.", "The finest k-mesh has 576 points. The directions' energies are summed on it by tetrahedra, which have no smearing but converge more slowly with the k-mesh. The density, the spin and orbital moments and the elements' shares have a Gaussian smearing of 0.1 eV. The PAW data and the cutoff, of 561 eV, are the defaults of the DFT code."]}, "run_times": {"this_property": ["r²SCAN single point (60 atoms, 72 k-points, spin-polarised): 2.5 min on 16 vCPUs (Intel Xeon).", "NumPy and SciPy, dipolar sum over the spin density: 84 s on 16 vCPUs (Intel Xeon).", "r²SCAN single point with force-theorem magnetic anisotropy, continued from the converged state (60 atoms, 72 k-points, 576-point k-mesh for the non-self-consistent bands, spin-polarised): 30 min on 16 vCPUs (Intel Xeon).", "Together these used 9.1 vCPU-hours."]}}